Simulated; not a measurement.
{"step": "a step that breaks O131–Hf162 and O264–H266 and forms Ga3–O67, Zn47–O79, Zn59–O122, O131–Hf175 and O210–H266, which the search gave in place of Zn–O + H₂O → Zn–OH + H–O", "site": "one of the stack's own Zn–O bonds", "place": "0.2 Å into the amorphous HfO₂ from interface 1, amorphous InGaZn₄O₇ under amorphous HfO₂", "stack": "amorphous HfO₂ on amorphous InGaZn₄O₇", "model": "The clean cell has 263 atoms and is 11.0 × 11.0 Å in the plane. It repeats 14 Å of amorphous InGaZn₄O₇ and 12 Å of amorphous HfO₂, with no vacuum. The periodic stack has 14 Å of amorphous InGaZn₄O₇ and 12 Å of amorphous HfO₂, with two abrupt interfaces and no hydrogen. Both glasses were melted and quenched together, with walls to keep their cations from mixing, on the learned potential NEP89, and then annealed on the learned potential PET-MAD, while a restraint kept the layers from polarising along the normal. This one was chosen from 10 that r²SCAN relaxed, by their energies, gaps, built-in fields and odd coordinations. r²SCAN aged it by keeping whichever of 560 local disturbances lowered it, and relaxed its atoms and its period at a fixed area. It is one model of many possible local structures.", "method": "Plane-wave PAW DFT in our DFT code, with waves that fade out about a cutoff of 510 eV and end at 561, the one k-point (¼, ¼, ¼) and 0.01 eV of Gaussian smearing. A model of springs sketched routes for this step, with its possible partners and the sides from which they meet. A learned potential followed those, and proposed 2 routes. The meta-GGA r²SCAN took a single point at each one's top, and relaxed the ends of each, with all atoms free in a fixed lattice. It ran a climbing-image nudged elastic band of five inner images on 1 of them. The screened hybrid HSE06 then relaxed that route's ends and band again. The values in the double range-separated hybrid HISS are single points on HSE06's structures. The values in r²SCAN+rVV10 and the GGA RPBE are single points on r²SCAN's structures. The periodic images of each stage's fitted dipole are removed by this study's own model of layered dielectrics. Every functional's start, top and end were solved with a search for lower electronic states. This is one step at one site of one model, and another mechanism can be lower. The energies have no vibrations, tunnelling or temperature.", "known_errors": "Against 10 measured activation energies of H₂'s reaction with dangling bonds and of the H's loss, with zero-point terms, HSE06 was 0.35 eV off on average (16% of their size). That missed our marks, but beat predicting no change between like cases. The others' mean misses were: HISS 0.36 eV (17%), r²SCAN 0.39 eV (18%). At the Si and Ge of a channel, its barriers counted from H₂ in the gas were on average 0.33 eV too low (21%), and its energies to free an H atom 0.48 eV too high (18%). Some of the measured barriers count from H₂ dissolved in the oxide, which could move that first error by 0.1 eV (6%) either way. Those are all in Si, SiGe, SiC or SiO₂, and no other material's, passivant's or step's energy was checked. In 162 cases drawn at random, a wider search from another seed found a top over 0.1 eV lower in r²SCAN for 11, by up to 1.05 eV (65% of its barrier). In 124 cases, VASP's r²SCAN barrier on the same structures differed by 0.01 eV on average (0.9%).", "notes": ["The path was begun for the named step, so a more direct one between these ends can be much lower.", "In HSE06 and r²SCAN no part of the molecule ends on the bond's own Zn37.", "In HSE06 the program warned that an end may lie above its minimum, which would make the barrier from it too low.", "In r²SCAN another route's end, with the products placed otherwise, lies 0.57 eV under this one's, so the barrier from there is that much higher.", "The two paths differ in whether O131–Hf162, Zn37–O210, Ga3–O67, Zn47–O79 and Zn59–O122 change, so some of the functionals' spread may come from that."], "conventions": "The reaction energy is the end's less the start's. Each is this route's own local minimum, with the reactants or the products side by side, and their lowest form can lie well under it. Atoms keep their numbers in the clean stack, but for added ones and the site's own H, which follow those, and z runs across the layers. Each near atom is given in one periodic image, so a bond may cross the cell's edge. An IAO charge is an atom's charge in our DFT code's intrinsic atomic orbitals.", "bonds_in_HSE06": {"broken": ["O131–Hf162", "O264–H266"], "formed": ["Ga3–O67", "Zn47–O79", "Zn59–O122", "O131–Hf175", "O210–H266"]}, "barrier_eV": {"HSE06": 0.77, "HISS": 0.87, "r²SCAN": 0.75, "r²SCAN+rVV10": 0.73, "RPBE": 0.61}, "reverse_barrier_eV": {"HSE06": 0.27, "HISS": 0.34, "r²SCAN": 0.22, "r²SCAN+rVV10": 0.21, "RPBE": 0.12}, "reaction_energy_eV": {"HSE06": 0.5, "HISS": 0.53, "r²SCAN": 0.53, "r²SCAN+rVV10": 0.52, "RPBE": 0.49}, "eV over the neutral site alone and H₂O in the gas": {"start": {"HSE06": 0.05, "HISS": -0.08, "r²SCAN": -0.26, "r²SCAN+rVV10": -0.57, "RPBE": 0.72}, "top": {"HSE06": 0.82, "HISS": 0.8, "r²SCAN": 0.49, "r²SCAN+rVV10": 0.16, "RPBE": 1.32}, "end": {"HSE06": 0.55, "HISS": 0.45, "r²SCAN": 0.27, "r²SCAN+rVV10": -0.05, "RPBE": 1.2}}, "agreement_of_the_functionals": {"spread_of_the_barrier": "0.26 eV, or 34% of HSE06's barrier", "all_give_the_reaction_energy_one_sign": true}, "paths": {"HSE06": {"distance_along_it_angstrom": [0.0, 0.89, 1.49, 2.32, 3.03, 3.48, 3.91], "uncorrected_energy_eV": [0.0, -0.01, 0.06, 0.45, 0.76, 0.53, 0.5], "lengths_angstrom": {"Ga3–O67": [2.66, 2.29, 2.27, 2.3, 2.29, 2.29, 2.26], "Zn37–O210": [2.12, 2.09, 2.08, 2.31, 2.66, 2.57, 2.38], "Zn37–O264": [4.94, 4.93, 4.84, 4.67, 4.59, 4.69, 4.65], "Zn47–O79": [2.6, 2.34, 2.31, 2.31, 2.3, 2.3, 2.29], "Zn59–O122": [3.07, 2.39, 2.25, 2.25, 2.25, 2.25, 2.25], "O131–Hf162": [2.33, 2.39, 2.68, 2.8, 2.86, 2.89, 2.91], "O131–Hf175": [2.92, 2.86, 2.55, 2.41, 2.31, 2.28, 2.28], "O210–H266": [2.75, 2.76, 2.61, 2.0, 1.26, 1.0, 0.99], "O264–H266": [1.05, 1.05, 1.03, 0.98, 1.19, 1.68, 1.86]}}, "r²SCAN": {"distance_along_it_angstrom": [0.0, 0.45, 0.98, 1.42, 1.91, 2.29, 2.7], "uncorrected_energy_eV": [0.0, 0.07, 0.33, 0.53, 0.74, 0.56, 0.52], "lengths_angstrom": {"Zn37–O210": [2.12, 2.15, 2.29, 2.47, 2.69, 2.64, 2.45], "Zn37–O264": [4.94, 4.85, 4.77, 4.7, 4.66, 4.75, 4.71], "O131–Hf175": [2.9, 2.76, 2.63, 2.52, 2.43, 2.4, 2.37], "O210–H266": [2.74, 2.55, 2.16, 1.82, 1.27, 1.02, 1.0], "O264–H266": [1.07, 1.03, 0.99, 1.0, 1.2, 1.62, 1.82]}}}, "hydrogen's_vibrations_in_r²SCAN": {"moving_atoms_with_all_others_held": ["H266"], "harmonic_modes_per_cm": {"start": [1197, 1351, 1866], "top": ["753i", 1344, 1521], "end": [816, 1217, 3056]}, "zero_point_energy_to_add_eV": {"barrier": {"H": -0.096, "D": -0.068}, "reverse_barrier": {"H": -0.138, "D": -0.097}, "reaction_energy": {"H": 0.042, "D": 0.03}}}, "rates": {"about": "Estimates as (kT/h) exp(−barrier/kT), with any zero-point term above, and with no entropy or tunnelling. They are for atoms that already lie as at that end, so the supply of a reactant isn't in them. A barrier under 0.15 eV has none, nor has a path with no top between its ends, or an end that is held or that lies over a dip. The isotope ratio is from the harmonic partition functions of the modes above. An error of 0.1 eV is a factor of 18 at 125 °C, and of 6 at 400 °C.", "forward at 125 °C": {"log10_per_second": {"HSE06": 4.4, "HISS": 3.1, "r²SCAN": 4.6, "r²SCAN+rVV10": 4.9, "RPBE": 6.4}, "spread_in_decades": 3.3, "rate_over_that_with_D_for_every_moving_H": 2.3}, "forward at 400 °C": {"log10_per_second": {"HSE06": 8.1, "HISS": 7.4, "r²SCAN": 8.3, "r²SCAN+rVV10": 8.4, "RPBE": 9.3}, "spread_in_decades": 1.9, "rate_over_that_with_D_for_every_moving_H": 1.7}, "reverse at 125 °C": {"log10_per_second": {"HISS": 10.4}, "rate_over_that_with_D_for_every_moving_H": 3.5}, "reverse at 400 °C": {"log10_per_second": {"HISS": 11.6}, "rate_over_that_with_D_for_every_moving_H": 2.2}}, "electrons_in_HSE06": {"gap of amorphous InGaZn₄O₇, eV": 2.47, "start": {"iao_charges": {"O264": -0.68, "H265": 0.37, "H266": 0.37, "Zn37": 1.5, "O210": -0.85}}, "top": {"iao_charges": {"O264": -0.69, "H265": 0.38, "H266": 0.36, "Zn37": 1.5, "O210": -0.81}}, "end": {"iao_charges": {"O264": -0.76, "H265": 0.36, "H266": 0.38, "Zn37": 1.5, "O210": -0.8}}}, "ends_in_HSE06": {"start": [{"atom": "O264", "bonds_angstrom": {"H265": 0.987, "H266": 1.054, "Hf150": 2.235, "Hf174": 2.469}, "bond_angles_degrees": [97.8, 101.2, 107.7, 109.3, 119.6, 120.7]}, {"atom": "H265", "bonds_angstrom": {"O264": 0.987}}, {"atom": "H266", "bonds_angstrom": {"O264": 1.054}}, {"atom": "Zn37", "bonds_angstrom": {"O117": 2.029, "O127": 2.057, "O137": 2.091, "O220": 2.116, "O210": 2.117}}, {"atom": "O210", "bonds_angstrom": {"Hf175": 1.948, "Hf182": 2.044, "Zn37": 2.117}, "bond_angles_degrees": [99.6, 101.4, 156.8]}], "end": [{"atom": "O264", "bonds_angstrom": {"H265": 0.963, "Hf150": 2.157, "Hf174": 2.173}, "bond_angles_degrees": [106.1, 115.5, 117.4]}, {"atom": "H265", "bonds_angstrom": {"O264": 0.963}}, {"atom": "H266", "bonds_angstrom": {"O210": 0.989}}, {"atom": "Zn37", "bonds_angstrom": {"O117": 2.002, "O137": 2.006, "O127": 2.075, "O220": 2.097}, "bond_angles_degrees": [97.6, 98.6, 98.7, 102.5, 109.7, 141.6]}, {"atom": "O210", "bonds_angstrom": {"H266": 0.989, "Hf175": 2.093, "Hf182": 2.175}, "bond_angles_degrees": [93.7, 94.0, 162.4]}]}, "near_atoms_in_HSE06_angstrom": {"start": {"H266": [0.44, -0.05, 0.92], "O264": [1.18, 0.65, 0.65], "O210": [-1.52, -0.83, -0.85], "H265": [1.88, 0.45, 1.31], "O213": [-0.56, -0.85, 1.56], "O195": [-1.07, 1.8, 0.41], "O243": [0.38, 1.53, -1.82], "Hf175": [-1.5, 1.03, -1.44], "Hf182": [-1.22, -2.4, 0.42], "Hf158": [-1.73, 0.7, 2.12], "O81": [2.39, -1.23, -0.48], "Hf174": [2.22, 0.51, -1.59], "Hf150": [0.76, 2.84, 0.65], "O190": [1.17, -0.68, -2.93], "O117": [-0.35, -2.97, -1.52], "Zn37": [-1.47, -1.8, -2.73], "O245": [2.78, 2.24, -0.54], "O228": [2.53, -0.18, 2.73], "O220": [-1.51, 0.2, -3.45], "O239": [2.32, 2.59, 2.03], "O131": [-4.19, -0.09, -1.21], "Hf154": [3.4, -1.74, 1.24], "O136": [-3.24, -2.67, 0.19], "Hf163": [1.62, 1.61, 3.68], "O127": [-3.31, -2.69, -2.54], "O137": [-0.92, -2.85, -4.46], "Hf162": [-4.76, -2.35, -1.05], "O122": [1.15, 5.25, -4.34], "Zn59": [2.06, -4.32, -6.9], "O79": [0.78, -3.09, -9.52], "Zn47": [-0.66, -5.12, -8.75], "O67": [-0.29, 4.37, -9.98], "Ga3": [1.15, 5.49, -11.91]}, "top, those over 0.1 Å from the start": {"H266": [0.0, 0.0, 0.0], "O264": [0.96, 0.62, 0.35], "O210": [-1.06, -0.54, -0.44], "H265": [1.37, 0.14, 1.08], "O213": [-0.51, -0.98, 1.94], "O195": [-1.19, 1.98, 0.42], "O243": [0.25, 1.58, -1.86], "Hf175": [-1.71, 1.12, -1.39], "Hf182": [-1.1, -2.35, 0.62], "O117": [-0.4, -2.85, -1.42], "O220": [-1.57, 0.2, -3.33], "O131": [-3.83, 0.24, -1.16], "O136": [-3.06, -2.72, 0.13], "O137": [-0.87, -2.71, -4.44], "Hf162": [-4.69, -2.48, -0.99], "O122": [1.21, 5.67, -4.85], "Zn59": [2.0, -4.36, -6.72], "O79": [0.69, -3.18, -9.5], "Zn47": [-0.56, -5.0, -8.85], "O67": [-0.2, 4.42, -10.17], "Ga3": [1.05, 5.39, -11.82]}, "end, those over 0.1 Å from the start": {"H266": [-0.32, -0.32, -0.29], "O264": [1.09, 0.71, 0.33], "O210": [-1.18, -0.66, -0.63], "H265": [1.47, 0.22, 1.07], "O213": [-0.57, -0.98, 1.78], "O195": [-1.19, 1.88, 0.4], "O243": [0.24, 1.59, -1.86], "Hf175": [-1.75, 1.19, -1.43], "Hf182": [-1.12, -2.46, 0.59], "O117": [-0.36, -2.9, -1.44], "O245": [2.82, 2.36, -0.61], "O220": [-1.58, 0.24, -3.36], "O131": [-3.83, 0.3, -1.17], "O136": [-3.11, -2.7, 0.18], "O127": [-3.26, -2.6, -2.49], "O137": [-0.88, -2.7, -4.43], "Hf162": [-4.71, -2.47, -0.98], "O122": [1.21, 5.69, -4.85], "Zn59": [2.0, -4.35, -6.72], "O79": [0.69, -3.18, -9.49], "Zn47": [-0.56, -4.99, -8.85], "O67": [-0.19, 4.42, -10.18], "Ga3": [1.05, 5.39, -11.81]}}, "run_times": ["r²SCAN relaxation in our DFT code (263 atoms): 108 s on 16 vCPUs (AMD EPYC).", "r²SCAN single point with a search for lower states in our DFT code, 4 runs (263 to 266 atoms): 173 to 305 s each on 32 vCPUs (AMD EPYC, Intel Xeon).", "sketches of the reaction's routes from a model of springs: 5 s on 2 vCPUs (AMD EPYC).", "searches for saddles and their ends with a learned potential, and not DFT (266 atoms): 19 s on one shared H100.", "r²SCAN single point in our DFT code, 2 runs (266 atoms): 99 to 111 s each on 16 vCPUs (AMD EPYC).", "r²SCAN relaxation of a reaction's end in our DFT code, 4 runs (266 atoms): 261 to 382 s each on 16 vCPUs (AMD EPYC).", "r²SCAN elastic band in our DFT code (266 atoms): 809 s on 32 vCPUs (Intel Xeon).", "HSE06 relaxation in our DFT code (263 atoms): 42 s on one H200.", "HSE06 single point with a search for lower states in our DFT code (263 atoms): 1,211 s on 32 vCPUs (AMD EPYC).", "HSE06 relaxation of a reaction's end in our DFT code, 2 runs (266 atoms): 31 to 37 s each on one H200.", "HSE06 elastic band in our DFT code (266 atoms): 155 s on one H200.", "HSE06 single point with a search for lower states in our DFT code, 3 runs (266 atoms): 65 to 72 s each on one H200.", "HISS single point with a search for lower states in our DFT code, 3 runs (266 atoms): 85 to 91 s each on one H200.", "HISS single point with a search for lower states in our DFT code (263 atoms): 1,617 s on 32 vCPUs (AMD EPYC).", "RPBE single point with a search for lower states in our DFT code, 4 runs (263 to 266 atoms): 125 to 168 s each on 32 vCPUs (AMD EPYC, Intel Xeon).", "r²SCAN+rVV10 single point with a search for lower states in our DFT code, 4 runs (263 to 266 atoms): 123 to 188 s each on 32 vCPUs (AMD EPYC, Intel Xeon).", "r²SCAN displacements of hydrogen in our DFT code, 3 runs (266 atoms): 288 to 396 s each on 16 vCPUs (AMD EPYC)."]}